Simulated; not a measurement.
{"subject": "A step of wet etching: the Si–Ge bond of SiH₂(GeH₃)–GeH₃, attacked in water by HF₂⁻, with 4 further water molecules", "context": "The cluster is a free molecule that stands for one site of SiGe, with no lattice to hold it. The etchant is met in buffered and dilute HF. Clusters and etchants are crossed systematically, so this needn't be a workable etch, and one step's rate isn't a film's etch rate.", "cluster_smiles": "[GeH3][SiH2:1][GeH3:2]", "etchant_smiles": "[F-:3].F", "numbered_atoms": "1 is the centre, 2 leaves it, and 3 or an atom like it attacks. Protons on N, O, S and halogens are free to move, so the names are of the starting forms.", "total_charge": -1, "method": {"search": "A learned potential (OrbMol-v2), with a correction for the solvent that we fitted to DFT, searched at random for the complexes, intermediates and saddles, with protons passing directly or by way of the other molecules. It kept only paths on which the named etchant breaks the named bond, though a water may bind the centre too, and which leave the cluster's other bonds whole. So an attack by another of the molecules, on another bond or on a capping group may be faster. Most of that search ran on a quicker network that we taught to copy the potential, which then refined the lowest. All structures are closed shells, so no path by way of radicals, or of the solid's own electrons and holes, was searched.", "structures_and_vibrations": "B3LYP-D4 in PySCF, in a C-PCM continuum of water with SMD's radii (but at least 2 Å for metals), then converged the lowest candidates, followed each saddle downhill to both its ends by relaxations in short steps, and gave the vibrations, by differences of its forces. Its basis is def2-SVP on H to F, and def2-TZVP on heavier atoms without the main groups' f functions, with diffuse functions on N, chalcogens and halogens. Every structure, vibration and energy here is from DFT or beyond. ", "energies": "Final energies are single points by PySCF, in the def2-TZVPD basis with density fitting, in SMD's continuum of water at 25 °C, with SMD18's radii for Br and I and at least 2 Å for each metal. Elements past Kr have def2's scalar-relativistic core potentials, and there is no other relativity, no spin–orbit coupling and no counterpoise correction. The second continuum is C-PCM, with 1.2 times the van der Waals radii (1.32 Å for H, and at least 2.4 Å for metals) and no surface tensions. The values in a vacuum are on the same structures. There most ions with two or more negative charges don't bind their last electrons, which only the basis holds in. CCSD(T) is a composite estimate of its basis limit in a vacuum, with ωB97M-V's solvation energy added: Hartree–Fock in quadruple zeta, MP2's correlation extrapolated from triple and quadruple zeta (both by PySCF), and Psi4's DLPNO-CCSD(T) less its local MP2 in triple zeta, with its normal cut-offs, but for a tight one on pairs and looser ones on triples. The bases are jun-cc-pV(n+d)Z for H, B to F and Al to Cl, cc-pwCVnZ for the d block, and aug-cc-pwCVnZ less its highest diffuse shell for the heavier p block, with core potentials from Cu on. The d block's outer cores and the heavier p block's d shells are correlated, and other cores are frozen. On 14 small reactions of ours, the local approximation was 0.014 eV (0.6% of their mean size) from canonical CCSD(T) on average, and at most 0.04 eV (3%), and bound every complex a little too weakly.", "charges_and_bond_orders": "Charges, Wiberg's bond orders (both in intrinsic atomic orbitals) and frontier levels are ωB97M-V's in SMD. Atoms are numbered by their lines in that point's own structure, and angles are in degrees.", "free_energies": "A free energy adds to each method's energy the zero-point and thermal terms of a rigid rotor and harmonic oscillator, with Grimme's free-rotor entropy for soft modes, at 1 mol/L. Each state is the lowest arrangement that was found for it, with no symmetry number or entropy of conformers, so values are for one bond. Changes of conformer and of hydrogen bonds, the moves of protons away from an intermediate's centre or within the reactants' and products' complexes, and a metal's uptake of water are all taken to be fast.", "barriers_and_rates": "The barrier is the largest rise in free energy along the path, from the separate reactants, their complex, or any intermediate that is reached before that rise's top. B3LYP-D4, with estimated thermal terms, judges which minima off the path are so reached. But where such a minimum seemed deep enough to raise the barrier, and its way in lay within about 30 kJ/mol of that top, ωB97M-V at 25 °C settles it for all methods. Every method's barrier is along the path that is lowest by ωB97M-V, which needn't be its own lowest. Rates are Eyring's, with no tunnelling or recrossing. The continuum is that of pure water at 25 °C at every temperature, which is a rough stand-in for a hot or concentrated bath, and its own entropy is counted in the energy. Bringing molecules together costs a gas's entropy here, so a barrier from the separate reactants probably grows too fast with temperature, by roughly 15 kJ/mol in 100 K, and these rates give no reliable activation energy."}, "known_errors": "These calculations missed their check against measurements, in every method. On 31 measured rates of molecules in water, ωB97M-V's barriers are 13 kJ/mol (17%) off on average, which is over a hundredfold in rate. It orders 49 of 53 clearly different pairs of molecules' rates rightly, but its differences are about as far off as the measured ones are large. Against 19 etch rates of Si, Ge and their compounds, each taken as one site's barrier, it's 27 kJ/mol (30%) off, and orders only 16 of 21 clear pairs rightly, so it doesn't predict selectivities. Its 22 activation energies are 30 kJ/mol (51%) too low on average. No molecule tested an oxidation, fluoride's attack on Si, or any bond of Si or Ge but Si–O, and nothing tested HfO₂, ZrO₂, a low-k film or any III–V compound but AlN. For bonds of Ge, ωB97M-V rightly makes SiGe slower than Si in TMAH, but with a barrier 40 kJ/mol (46%) too high. That of Ge in H₂O₂ is 57 (83%) too high, which wrongly makes it slower than Si there, though it really etches far faster. In our own tests, three new searches in place of the one, with an earlier and less thorough way of following them up, moved 102 barriers by 4 kJ/mol (6%) on average, 13 of them by over 10, and by at most 26. Converging and vibrating the structures again in a triple-zeta basis on every atom moved 21 smaller cases' barriers by 1.2 kJ/mol (1.4%) on average, and by at most 4. The forces leave out the grid's response. Adding it, on a finer grid, moved 34 structures' free energies by 0.3 kJ/mol on average (0.4% of a typical barrier), and by at most 3.", "separate_reactants": {"about": "The zero of every level is the cluster alone at 1 mol/L, and the etchant together with its waters at 1 mol/L, each in the continuum. The etchant's waters are arranged as in a further search, for forms with fewer hydrogen bonds, whose softer vibrations lower the free energy. ", "cluster": {"centre": "Si2", "centre's_charge": 0.28, "centre's_neighbours": [{"atoms": "Si2–Ge3", "group": "GeH₃, which leaves", "length_ang": 2.39, "bond_order": 1.0, "charge": 0.23}, {"atoms": "Si2–Ge1", "group": "GeH₃", "length_ang": 2.391, "bond_order": 1.0, "charge": 0.23, "angle_from_the_leaving_atom": 111}, {"atoms": "Si2–H7", "group": "H", "length_ang": 1.488, "bond_order": 0.96, "charge": -0.12, "angle_from_the_leaving_atom": 110}, {"atoms": "Si2–H8", "group": "H", "length_ang": 1.488, "bond_order": 0.96, "charge": -0.12, "angle_from_the_leaving_atom": 109}], "highest_filled_eV": -9.557, "lowest_empty_eV": 1.316}, "etchant_with_its_waters": {"molecules": "HF₂⁻ + 4 H₂O", "highest_filled_eV": -11.241, "imaginary_modes_counted_as_real_per_cm": ["29i", "7i"]}}, "mechanism": "associative: the centre takes a new group, and the bond breaks afterwards", "lowest_path_found": [{"point": "the reactants' complex", "molecules": "Ge₂SiH₈ + HF₂⁻ + 4 H₂O", "free_energy_at_25_C_kJ_per_mol": {"ωB97M-V": 34.4, "PBE0-D3(BJ)": 32.7, "r²SCAN-D4": 32.9, "LC-ωPBE-D3(BJ)": 33.2, "ωB97M-V in C-PCM": 45.4}, "energy_without_thermal_terms_by_ωB97M-V_kJ_per_mol": -30.2, "centre": "Si2", "centre's_charge": 0.27, "centre's_neighbours": [{"atoms": "Si2–Ge3", "group": "GeH₃, which leaves", "length_ang": 2.388, "bond_order": 1.0, "charge": 0.23}, {"atoms": "Si2–Ge1", "group": "GeH₃", "length_ang": 2.391, "bond_order": 1.0, "charge": 0.23, "angle_from_the_leaving_atom": 110}, {"atoms": "Si2–H13", "group": "H", "length_ang": 1.482, "bond_order": 0.96, "charge": -0.12, "angle_from_the_leaving_atom": 110}, {"atoms": "Si2–H14", "group": "H", "length_ang": 1.488, "bond_order": 0.96, "charge": -0.11, "angle_from_the_leaving_atom": 109}]}, {"point": "saddle 1", "what": "Between the two ends of its descents, Si2–F4 forms, H18 moves from F4 to O6 and H19 moves from O6 to F5.", "unstable_mode_per_cm": "148i", "that_mode_mostly_changes": ["Si2–F4", "F4–H18"], "free_energy_at_25_C_kJ_per_mol": {"ωB97M-V": 76.4, "PBE0-D3(BJ)": 72.1, "r²SCAN-D4": 67.3, "LC-ωPBE-D3(BJ)": 78.3, "ωB97M-V in C-PCM": 71.6}, "energy_without_thermal_terms_by_ωB97M-V_kJ_per_mol": 7.0, "centre": "Si2", "centre's_charge": 0.47, "centre's_neighbours": [{"atoms": "Si2–Ge3", "group": "GeH₃, which leaves", "length_ang": 2.458, "bond_order": 0.87, "charge": 0.09}, {"atoms": "Si2–Ge1", "group": "GeH₃", "length_ang": 2.387, "bond_order": 0.98, "charge": 0.2, "angle_from_the_leaving_atom": 97}, {"atoms": "Si2–F4", "group": "F", "length_ang": 2.17, "bond_order": 0.17, "charge": -0.7, "hydrogen_bonds_accepted": 1, "angle_from_the_leaving_atom": 177}, {"atoms": "Si2–H13", "group": "H", "length_ang": 1.48, "bond_order": 0.93, "charge": -0.14, "angle_from_the_leaving_atom": 96}, {"atoms": "Si2–H14", "group": "H", "length_ang": 1.483, "bond_order": 0.93, "charge": -0.14, "angle_from_the_leaving_atom": 99}], "other_changing_bonds": [{"atoms": "F4–H18", "length_ang": 1.418, "bond_order": 0.21}, {"atoms": "F5–H19", "length_ang": 1.245, "bond_order": 0.32}, {"atoms": "O6–H18", "length_ang": 1.039, "bond_order": 0.63}, {"atoms": "O6–H19", "length_ang": 1.12, "bond_order": 0.51}]}, {"point": "intermediate 1", "what": "an adduct", "molecules": "Ge₂SiH₈F⁻ + HF + 4 H₂O", "free_energy_at_25_C_kJ_per_mol": {"ωB97M-V": 58.5, "PBE0-D3(BJ)": 56.3, "r²SCAN-D4": 51.8, "LC-ωPBE-D3(BJ)": 67.1, "ωB97M-V in C-PCM": 51.5}, "energy_without_thermal_terms_by_ωB97M-V_kJ_per_mol": -8.2, "centre": "Si2", "centre's_charge": 0.6, "centre's_neighbours": [{"atoms": "Si2–Ge3", "group": "GeH₃, which leaves", "length_ang": 2.54, "bond_order": 0.76, "charge": 0.0}, {"atoms": "Si2–Ge1", "group": "GeH₃", "length_ang": 2.396, "bond_order": 0.95, "charge": 0.16, "angle_from_the_leaving_atom": 91}, {"atoms": "Si2–F4", "group": "F", "length_ang": 1.857, "bond_order": 0.31, "charge": -0.67, "hydrogen_bonds_accepted": 1, "angle_from_the_leaving_atom": 177}, {"atoms": "Si2–H13", "group": "H", "length_ang": 1.486, "bond_order": 0.9, "charge": -0.17, "angle_from_the_leaving_atom": 89}, {"atoms": "Si2–H14", "group": "H", "length_ang": 1.488, "bond_order": 0.91, "charge": -0.16, "angle_from_the_leaving_atom": 92}]}, {"point": "held point 1", "what": "No lower saddle was found for this part, in which Si2–Ge3 breaks. In its place this is the structure relaxed with Si2–Ge3 held apart, from which DFT falls to the bonded side when it's let go.", "force_left_on_that_bond_eV_per_ang": 0.12, "free_energy_at_25_C_kJ_per_mol": {"ωB97M-V": 81.9, "PBE0-D3(BJ)": 86.7, "r²SCAN-D4": 81.6, "LC-ωPBE-D3(BJ)": 103.0, "ωB97M-V in C-PCM": 75.7}, "energy_without_thermal_terms_by_ωB97M-V_kJ_per_mol": 18.1, "note": "By ωB97M-V, with the thermal terms, it lies under a neighbouring minimum, and so is no barrier from that side.", "centre": "Si2", "centre's_charge": 0.89, "centre's_neighbours": [{"atoms": "Si2–Ge3", "group": "GeH₃, which leaves", "length_ang": 3.456, "bond_order": 0.15, "charge": -0.37}, {"atoms": "Si2–Ge1", "group": "GeH₃", "length_ang": 2.387, "bond_order": 0.97, "charge": 0.18, "angle_from_the_leaving_atom": 75}, {"atoms": "Si2–F4", "group": "F", "length_ang": 1.661, "bond_order": 0.55, "charge": -0.62, "hydrogen_bonds_accepted": 0, "angle_from_the_leaving_atom": 174}, {"atoms": "Si2–H13", "group": "H", "length_ang": 1.48, "bond_order": 0.92, "charge": -0.16, "angle_from_the_leaving_atom": 71}, {"atoms": "Si2–H14", "group": "H", "length_ang": 1.473, "bond_order": 0.92, "charge": -0.16, "angle_from_the_leaving_atom": 81}]}, {"point": "intermediate 2", "what": "an intermediate with the bond broken and a new group on the centre", "molecules": "GeSiH₅F + GeH₃⁻ + HF + 4 H₂O", "free_energy_at_25_C_kJ_per_mol": {"ωB97M-V": 83.5, "PBE0-D3(BJ)": 86.9, "r²SCAN-D4": 82.6, "LC-ωPBE-D3(BJ)": 107.3, "ωB97M-V in C-PCM": 79.1}, "energy_without_thermal_terms_by_ωB97M-V_kJ_per_mol": 16.3, "centre": "Si2", "centre's_charge": 0.87, "centre's_neighbours": [{"atoms": "Si2–Ge3", "group": "GeH₃, which leaves", "length_ang": 3.552, "bond_order": 0.07, "charge": -0.31}, {"atoms": "Si2–Ge1", "group": "GeH₃", "length_ang": 2.387, "bond_order": 0.97, "charge": 0.19, "angle_from_the_leaving_atom": 82}, {"atoms": "Si2–F4", "group": "F", "length_ang": 1.679, "bond_order": 0.53, "charge": -0.61, "hydrogen_bonds_accepted": 1, "angle_from_the_leaving_atom": 161}, {"atoms": "Si2–H13", "group": "H", "length_ang": 1.474, "bond_order": 0.92, "charge": -0.16, "angle_from_the_leaving_atom": 61}, {"atoms": "Si2–H14", "group": "H", "length_ang": 1.48, "bond_order": 0.92, "charge": -0.15, "angle_from_the_leaving_atom": 91}]}, {"point": "saddle 2", "what": "Between the two ends of its descents, Si2–F4 forms, H19 moves from F4 to O7 and H22 moves from O7 to O6.", "unstable_mode_per_cm": "162i", "that_mode_mostly_changes": ["O7–H19", "Si2–F4", "F4–H19", "O6–H22"], "free_energy_at_25_C_kJ_per_mol": {"ωB97M-V": 88.6, "PBE0-D3(BJ)": 97.3, "r²SCAN-D4": 86.8, "LC-ωPBE-D3(BJ)": 114.0, "ωB97M-V in C-PCM": 86.8}, "energy_without_thermal_terms_by_ωB97M-V_kJ_per_mol": 25.6, "centre": "Si2", "centre's_charge": 0.93, "centre's_neighbours": [{"atoms": "Si2–Ge3", "group": "GeH₃, which leaves", "length_ang": 4.654, "bond_order": 0, "charge": -0.4}, {"atoms": "Si2–Ge1", "group": "GeH₃", "length_ang": 2.384, "bond_order": 0.97, "charge": 0.19, "angle_from_the_leaving_atom": 124}, {"atoms": "Si2–F4", "group": "F", "length_ang": 2.3, "bond_order": 0.17, "charge": -0.59, "hydrogen_bonds_accepted": 1, "angle_from_the_leaving_atom": 92}, {"atoms": "Si2–F5", "group": "F", "length_ang": 1.694, "bond_order": 0.51, "charge": -0.61, "hydrogen_bonds_accepted": 1, "angle_from_the_leaving_atom": 86}, {"atoms": "Si2–H13", "group": "H", "length_ang": 1.476, "bond_order": 0.92, "charge": -0.16, "angle_from_the_leaving_atom": 116}, {"atoms": "Si2–H14", "group": "H", "length_ang": 1.473, "bond_order": 0.92, "charge": -0.17, "angle_from_the_leaving_atom": 13}], "other_changing_bonds": [{"atoms": "F4–H19", "length_ang": 1.144, "bond_order": 0.4}, {"atoms": "O6–H22", "length_ang": 1.536, "bond_order": 0.19}, {"atoms": "O7–H19", "length_ang": 1.203, "bond_order": 0.42}, {"atoms": "O7–H22", "length_ang": 1.03, "bond_order": 0.65}], "other_imaginary_modes_counted_as_real_per_cm": ["13i"]}, {"point": "intermediate 3", "what": "an intermediate with the bond broken and a new group on the centre", "molecules": "GeSiH₅F₂⁻ + GeH₃⁻ + H₃O⁺ + 3 H₂O", "free_energy_at_25_C_kJ_per_mol": {"ωB97M-V": 72.7, "PBE0-D3(BJ)": 80.9, "r²SCAN-D4": 68.6, "LC-ωPBE-D3(BJ)": 96.2, "ωB97M-V in C-PCM": 71.0}, "energy_without_thermal_terms_by_ωB97M-V_kJ_per_mol": -0.4, "centre": "Si2", "centre's_charge": 0.99, "centre's_neighbours": [{"atoms": "Si2–Ge3", "group": "GeH₃, which leaves", "length_ang": 4.722, "bond_order": 0, "charge": -0.33}, {"atoms": "Si2–Ge1", "group": "GeH₃", "length_ang": 2.398, "bond_order": 0.94, "charge": 0.14, "angle_from_the_leaving_atom": 117}, {"atoms": "Si2–F4", "group": "F", "length_ang": 1.818, "bond_order": 0.39, "charge": -0.65, "hydrogen_bonds_accepted": 1, "angle_from_the_leaving_atom": 96}, {"atoms": "Si2–F5", "group": "F", "length_ang": 1.795, "bond_order": 0.4, "charge": -0.65, "hydrogen_bonds_accepted": 1, "angle_from_the_leaving_atom": 83}, {"atoms": "Si2–H13", "group": "H", "length_ang": 1.484, "bond_order": 0.91, "charge": -0.19, "angle_from_the_leaving_atom": 124}, {"atoms": "Si2–H14", "group": "H", "length_ang": 1.483, "bond_order": 0.9, "charge": -0.2, "angle_from_the_leaving_atom": 8}]}, {"point": "saddle 3", "what": "Between the two ends of its descents, H18 moves from O6 to Ge3.", "unstable_mode_per_cm": "779i", "that_mode_mostly_changes": ["O6–H18", "Ge3–H18"], "free_energy_at_25_C_kJ_per_mol": {"ωB97M-V": 67.7, "PBE0-D3(BJ)": 74.8, "r²SCAN-D4": 60.4, "LC-ωPBE-D3(BJ)": 87.8, "ωB97M-V in C-PCM": 63.1}, "energy_without_thermal_terms_by_ωB97M-V_kJ_per_mol": 2.4, "note": "By ωB97M-V, with the thermal terms, it lies under a neighbouring minimum, and so is no barrier from that side.", "centre": "Si2", "centre's_charge": 0.99, "centre's_neighbours": [{"atoms": "Si2–Ge3", "group": "GeH₃, which leaves", "length_ang": 4.668, "bond_order": 0, "charge": -0.19}, {"atoms": "Si2–Ge1", "group": "GeH₃", "length_ang": 2.399, "bond_order": 0.94, "charge": 0.14, "angle_from_the_leaving_atom": 116}, {"atoms": "Si2–F4", "group": "F", "length_ang": 1.813, "bond_order": 0.39, "charge": -0.65, "hydrogen_bonds_accepted": 1, "angle_from_the_leaving_atom": 95}, {"atoms": "Si2–F5", "group": "F", "length_ang": 1.797, "bond_order": 0.4, "charge": -0.65, "hydrogen_bonds_accepted": 1, "angle_from_the_leaving_atom": 85}, {"atoms": "Si2–H13", "group": "H", "length_ang": 1.484, "bond_order": 0.91, "charge": -0.19, "angle_from_the_leaving_atom": 124}, {"atoms": "Si2–H14", "group": "H", "length_ang": 1.483, "bond_order": 0.9, "charge": -0.2, "angle_from_the_leaving_atom": 7}], "other_changing_bonds": [{"atoms": "Ge3–H18", "length_ang": 1.937, "bond_order": 0.45}, {"atoms": "O6–H18", "length_ang": 1.169, "bond_order": 0.46}]}, {"point": "the products' complex", "molecules": "GeSiH₅F₂⁻ + GeH₄ + 4 H₂O", "free_energy_at_25_C_kJ_per_mol": {"ωB97M-V": -44.5, "PBE0-D3(BJ)": -20.0, "r²SCAN-D4": -32.9, "LC-ωPBE-D3(BJ)": -30.8, "ωB97M-V in C-PCM": -40.2}, "energy_without_thermal_terms_by_ωB97M-V_kJ_per_mol": -109.3, "centre": "Si2", "centre's_charge": 1.0, "centre's_neighbours": [{"atoms": "Si2–Ge3", "group": "GeH₄, which leaves", "length_ang": 4.45, "bond_order": 0, "charge": 0.38}, {"atoms": "Si2–Ge1", "group": "GeH₃", "length_ang": 2.399, "bond_order": 0.94, "charge": 0.14}, {"atoms": "Si2–F4", "group": "F", "length_ang": 1.798, "bond_order": 0.4, "charge": -0.66, "hydrogen_bonds_accepted": 1}, {"atoms": "Si2–F5", "group": "F", "length_ang": 1.805, "bond_order": 0.4, "charge": -0.65, "hydrogen_bonds_accepted": 1}, {"atoms": "Si2–H13", "group": "H", "length_ang": 1.485, "bond_order": 0.9, "charge": -0.19}, {"atoms": "Si2–H14", "group": "H", "length_ang": 1.483, "bond_order": 0.89, "charge": -0.2}]}], "barrier": {"at_25_C_kJ_per_mol": {"ωB97M-V": 88.6, "PBE0-D3(BJ)": 97.3, "r²SCAN-D4": 86.8, "LC-ωPBE-D3(BJ)": 114.0, "ωB97M-V in C-PCM": 86.8}, "range_over_the_methods_kJ_per_mol": 27.2, "that_range_as_percent_of_ωB97M-V's_barrier": 31, "by_ωB97M-V_it_runs": "from the separate reactants to saddle 2", "its_parts_by_ωB97M-V_kJ_per_mol": {"energy_in_a_vacuum": 2.8, "the_continuum": 22.9, "zero_point_energy": 3.3, "thermal_enthalpy": -4.5, "minus_T_times_entropy": 64.2}, "the_same_rise_by_the_structures'_B3LYP-D4_kJ_per_mol": 108.3}, "rates": [{"celsius": 25, "barrier_by_ωB97M-V_kJ_per_mol": 88.6, "log10_of_the_rate_per_second_with_1_mol_per_L_of_etchant": {"ωB97M-V": -2.7, "PBE0-D3(BJ)": -4.3, "r²SCAN-D4": -2.4, "LC-ωPBE-D3(BJ)": -7.2, "ωB97M-V in C-PCM": -2.4}, "log10_of_the_dilute_rate_constant_from_the_separate_reactants_by_ωB97M-V_L_per_mol_s": -2.7}, {"celsius": 80, "barrier_by_ωB97M-V_kJ_per_mol": 100.4, "log10_of_the_rate_per_second_with_1_mol_per_L_of_etchant": {"ωB97M-V": -2.0, "PBE0-D3(BJ)": -3.3, "r²SCAN-D4": -1.7, "LC-ωPBE-D3(BJ)": -5.7, "ωB97M-V in C-PCM": -1.7}}], "another_path": {"mechanism": "associative: the centre takes a new group, and the bond breaks afterwards", "points": ["the reactants' complex", "saddle 1", "intermediate 1", "held point 1", "intermediate 2", {"point": "saddle 4", "what": "Between the two ends of its descents, H21 moves from F5 to O7 and H22 moves from O7 to Ge3.", "unstable_mode_per_cm": "1282i", "that_mode_mostly_changes": ["O7–H22", "Ge3–H22"], "free_energy_at_25_C_kJ_per_mol": {"ωB97M-V": 100.9, "PBE0-D3(BJ)": 101.8, "r²SCAN-D4": 90.3, "LC-ωPBE-D3(BJ)": 114.2, "ωB97M-V in C-PCM": 94.7}, "energy_without_thermal_terms_by_ωB97M-V_kJ_per_mol": 44.9, "centre": "Si2", "centre's_charge": 0.92, "centre's_neighbours": [{"atoms": "Si2–Ge3", "group": "GeH₃, which leaves", "length_ang": 3.782, "bond_order": 0.03, "charge": -0.1}, {"atoms": "Si2–Ge1", "group": "GeH₃", "length_ang": 2.391, "bond_order": 0.97, "charge": 0.19, "angle_from_the_leaving_atom": 79}, {"atoms": "Si2–F4", "group": "F", "length_ang": 1.649, "bond_order": 0.58, "charge": -0.6, "hydrogen_bonds_accepted": 0, "angle_from_the_leaving_atom": 165}, {"atoms": "Si2–H13", "group": "H", "length_ang": 1.481, "bond_order": 0.92, "charge": -0.16, "angle_from_the_leaving_atom": 86}, {"atoms": "Si2–H14", "group": "H", "length_ang": 1.475, "bond_order": 0.92, "charge": -0.16, "angle_from_the_leaving_atom": 61}], "other_changing_bonds": [{"atoms": "Ge3–H22", "length_ang": 1.863, "bond_order": 0.54}, {"atoms": "F5–H21", "length_ang": 1.399, "bond_order": 0.22}, {"atoms": "O7–H21", "length_ang": 1.047, "bond_order": 0.62}, {"atoms": "O7–H22", "length_ang": 1.244, "bond_order": 0.39}]}, "the products' complex"], "barrier_at_25_C_kJ_per_mol": {"ωB97M-V": 100.9, "PBE0-D3(BJ)": 101.8, "r²SCAN-D4": 90.3, "LC-ωPBE-D3(BJ)": 114.2, "ωB97M-V in C-PCM": 94.7}}, "net_reaction": {"about": "That bond's reaction with the neutral reagent, between separate molecules in the continuum with no explicit water, each at 1 mol/L but for water, which is pure. Against eight measured equilibria, ωB97M-V's net reactions are 28 kJ/mol (109%) too favourable for the four in which HF replaces a borate's OH, and 6 (47%) off on average for the rest. Against the NBS tables (Wagman et al., J. Phys. Chem. Ref. Data 11, Suppl. 2, 1982), ωB97M-V in SMD hydrates a lone HF 14 kJ/mol (43%) too weakly, and a water 4 kJ/mol (16%) too strongly, which by itself makes the side with HF too high.", "smiles": "F + [GeH3][SiH2][GeH3] >> F[SiH2][GeH3] + [GeH4]", "free_energy_at_25_C_kJ_per_mol": {"ωB97M-V": -91.7, "PBE0-D3(BJ)": -72.5, "r²SCAN-D4": -87.4, "LC-ωPBE-D3(BJ)": -81.4, "CCSD(T)": -86.2, "ωB97M-V in C-PCM": -91.9}, "energy_without_thermal_terms_by_ωB97M-V_kJ_per_mol": -83.6}, "other_saddles_or_held_points": {"about": "These are the structures' own B3LYP-D4 energies, with no thermal terms, above the reactants' complex. None is on the paths above.", "list": [{"between": ["the reactants' complex", "an adduct"], "is_a_saddle": true, "energy_kJ_per_mol": 85.6, "changing_bonds_ang": ["Si–F 2.08", "Si–F 1.86", "F–H 1.35", "O–H 1.07"]}, {"between": ["the reactants' complex", "intermediate 2"], "is_a_saddle": true, "energy_kJ_per_mol": 87.6, "changing_bonds_ang": ["Si–Ge 3.04", "F–H 1.03", "O–H 1.37"]}, {"between": ["the products' complex", "intermediate 1"], "is_a_saddle": true, "energy_kJ_per_mol": 88.0, "changing_bonds_ang": ["Si–Ge 2.78", "Ge–H 2.40", "F–H 0.95"]}, {"between": ["intermediate 3", "an adduct"], "is_a_saddle": true, "energy_kJ_per_mol": 100.4, "changing_bonds_ang": ["Si–Ge 3.25"]}, {"between": ["the products' complex", "an intermediate with the bond broken and a new group on the centre"], "is_a_saddle": true, "energy_kJ_per_mol": 118.2, "changing_bonds_ang": ["Ge–H 4.93", "F–H 0.94"]}]}, "starts_in_the_search": 8839, "series": ["Si–GeH₃, with H or GeH₃ on the centre, in which what changes is the number of GeH₃ groups on the centre", "Si(GeH₃)–GeH₃, with H or OH on the centre, in which what changes is the number of OH groups on the centre", "Si(GeH₃)–GeH₃, with H or F on the centre, in which what changes is the number of F groups on the centre", "MH₂ with two M′H₃ groups, one of which leaves, in which what changes is the elements M and M′", "SiH₂(GeH₃)–GeH₃ with each etchant"], "structures_ang": {"the separate cluster": ["Ge -1.961 -0.333 0.190", "Si 0.163 0.576 0.803", "Ge 1.845 -0.081 -0.761", "H -2.370 0.162 -1.212", "H -1.897 -1.874 0.157", "H -3.062 0.081 1.189", "H 0.534 0.108 2.167", "H 0.075 2.062 0.844", "H 1.973 -1.617 -0.805", "H 3.225 0.506 -0.394", "H 1.476 0.410 -2.177"], "the reactants' complex": ["Ge 2.628 1.418 -0.790", "Si 1.524 -0.648 -0.308", "Ge 0.471 -1.502 -2.275", "F -1.009 0.461 3.190", "F -2.098 -1.198 2.043", "O -1.235 2.058 -0.794", "O -2.665 -0.333 -0.487", "O -0.850 -3.399 1.120", "O -0.118 2.509 1.681", "H 3.959 1.170 -1.530", "H 1.747 2.311 -1.689", "H 2.935 2.204 0.503", "H 0.520 -0.437 0.761", "H 2.522 -1.635 0.186", "H -0.418 -2.727 -1.970", "H 1.543 -1.941 -3.297", "H -0.404 -0.423 -2.941", "H -2.139 0.489 -0.604", "H -0.785 2.230 0.070", "H -0.516 2.011 -1.443", "H -2.461 -0.634 0.424", "H -1.519 -0.331 2.648", "H -0.789 -3.269 0.162", "H -1.288 -2.581 1.452", "H 0.849 2.447 1.647", "H -0.404 1.750 2.241"], "saddle 1": ["Ge 2.430 0.171 -0.816", "Si 0.997 1.299 0.725", "Ge 1.600 -0.018 2.711", "F 0.351 2.466 -0.986", "F -3.281 1.021 -0.857", "O -1.337 1.155 -2.197", "O -2.868 -0.673 1.092", "O -0.781 -2.224 0.258", "O -0.538 -1.364 -2.306", "H 2.395 -1.358 -0.586", "H 3.893 0.612 -0.560", "H 2.136 0.418 -2.312", "H -0.449 0.991 0.763", "H 1.426 2.636 1.201", "H 1.214 -1.525 2.576", "H 3.114 -0.057 3.074", "H 0.905 0.425 4.035", "H -0.620 1.717 -1.698", "H -2.258 1.104 -1.562", "H -0.985 0.215 -2.264", "H -3.034 -0.006 0.371", "H -2.597 -0.148 1.860", "H -1.514 -1.654 0.607", "H -0.025 -2.047 0.840", "H 0.380 -1.460 -2.600", "H -0.551 -1.697 -1.370"], "intermediate 1": ["Ge 2.431 0.207 -0.801", "Si 0.962 1.413 0.657", "Ge 1.653 -0.028 2.631", "F 0.359 2.447 -0.763", "F -3.377 0.973 -1.046", "O -1.349 1.123 -2.259", "O -2.886 -0.611 1.102", "O -0.773 -2.185 0.307", "O -0.504 -1.408 -2.289", "H 2.320 -1.323 -0.594", "H 3.902 0.569 -0.472", "H 2.244 0.467 -2.319", "H -0.446 0.995 0.885", "H 1.466 2.651 1.309", "H 1.219 -1.536 2.506", "H 3.172 -0.178 2.996", "H 1.028 0.358 4.020", "H -0.695 1.650 -1.728", "H -2.455 1.054 -1.597", "H -0.983 0.192 -2.299", "H -3.086 -0.016 0.344", "H -2.550 -0.020 1.793", "H -1.518 -1.618 0.629", "H -0.026 -1.969 0.889", "H 0.421 -1.499 -2.561", "H -0.528 -1.707 -1.342"], "held point 1": ["Ge 0.137 -2.816 0.312", "Si 0.862 -1.108 -1.189", "Ge 2.721 -0.594 1.679", "F 0.110 -1.432 -2.633", "F 0.152 3.182 0.385", "O -2.408 0.111 0.866", "O -0.151 1.242 1.728", "O -0.749 2.704 -2.137", "O -2.578 0.695 -1.784", "H 1.332 -3.628 0.849", "H -0.797 -3.804 -0.433", "H -0.646 -2.253 1.512", "H 2.300 -1.174 -1.531", "H 0.425 0.263 -0.874", "H 3.706 0.571 2.156", "H 2.649 -1.331 3.094", "H 3.862 -1.528 1.078", "H -2.492 0.294 -0.106", "H -0.978 0.774 1.408", "H -2.339 -0.853 0.939", "H 0.025 2.315 0.980", "H 0.604 0.619 1.565", "H -0.379 2.888 -1.244", "H 0.002 2.373 -2.653", "H -1.930 1.428 -1.942", "H -3.441 1.062 -2.025"], "intermediate 2": ["Ge 1.873 1.457 -0.467", "Si 0.201 1.670 1.223", "Ge 1.742 -1.303 2.406", "F -0.917 2.722 0.543", "F 0.371 -2.139 -2.165", "O -0.375 -2.542 0.054", "O -2.476 1.035 -1.254", "O -2.684 -1.201 0.303", "O -0.584 0.235 -3.076", "H 2.102 -0.014 -0.853", "H 3.207 2.037 0.046", "H 1.472 2.239 -1.740", "H -0.648 0.500 1.508", "H 0.616 2.411 2.435", "H 1.363 -1.129 3.953", "H 3.323 -1.235 2.656", "H 1.643 0.299 2.122", "H -1.216 -2.020 0.200", "H 0.055 -2.309 -1.164", "H 0.279 -2.227 0.739", "H -1.783 0.783 -1.914", "H -2.077 1.752 -0.732", "H -2.819 -0.905 1.216", "H -2.622 -0.366 -0.230", "H -0.202 -0.613 -2.755", "H 0.155 0.863 -3.054"], "saddle 2": ["Ge 2.119 1.235 -1.587", "Si 0.372 -0.351 -1.933", "Ge -2.571 -1.738 1.394", "F -0.816 1.583 -2.306", "F 1.184 -1.814 -1.676", "O -0.899 1.212 1.727", "O -1.384 2.687 -0.314", "O 1.167 -2.490 1.057", "O 1.588 0.069 1.989", "H 2.458 1.959 -2.907", "H 3.408 0.552 -1.078", "H 1.711 2.306 -0.556", "H -0.077 -0.561 -3.324", "H -0.671 -0.474 -0.901", "H -3.646 -2.582 2.234", "H -3.162 -2.174 -0.030", "H -1.485 -2.930 1.414", "H -1.472 0.399 1.674", "H -1.086 2.128 -1.337", "H 0.023 0.854 1.780", "H -0.842 3.488 -0.227", "H -1.160 2.091 0.496", "H 0.212 -2.640 1.210", "H 1.242 -2.406 0.088", "H 1.478 -0.853 1.645", "H 2.310 0.450 1.467"], "intermediate 3": ["Ge 1.328 1.817 -1.863", "Si 0.019 -0.171 -2.152", "Ge -1.343 -2.391 1.787", "F -1.461 0.874 -2.304", "F 1.467 -1.221 -1.996", "O -0.980 0.789 1.929", "O -2.266 1.917 0.000", "O 2.155 -1.510 0.599", "O 1.568 0.875 1.732", "H 0.697 2.792 -0.838", "H 1.439 2.620 -3.185", "H 2.781 1.562 -1.388", "H -0.227 -0.697 -3.518", "H -0.600 -0.847 -0.986", "H -1.753 -3.379 2.969", "H -2.176 -3.132 0.651", "H 0.041 -3.128 1.457", "H -1.174 -0.243 1.901", "H -3.214 1.739 0.102", "H 0.040 0.884 1.805", "H -2.019 1.540 -0.881", "H -1.471 1.223 1.138", "H 1.445 -2.082 0.948", "H 1.958 -1.443 -0.363", "H 1.829 0.025 1.282", "H 1.915 1.587 1.173"], "saddle 3": ["Ge 1.282 1.782 -1.836", "Si 0.010 -0.228 -2.146", "Ge -1.410 -2.347 1.764", "F -1.486 0.781 -2.327", "F 1.479 -1.249 -1.970", "O -1.025 0.728 1.952", "O -2.374 1.808 -0.034", "O 2.151 -1.585 0.619", "O 1.586 0.826 1.750", "H 1.507 2.523 -3.180", "H 2.690 1.556 -1.230", "H 0.567 2.802 -0.915", "H -0.200 -0.762 -3.515", "H -0.609 -0.916 -0.988", "H -1.874 -3.240 2.985", "H -2.340 -2.970 0.648", "H -0.084 -3.148 1.410", "H -1.214 -0.425 1.894", "H -2.069 1.466 -0.909", "H -0.025 0.835 1.825", "H -2.231 2.766 -0.073", "H -1.499 1.151 1.166", "H 1.427 -2.144 0.957", "H 1.957 -1.499 -0.342", "H 1.835 -0.032 1.312", "H 1.948 1.520 1.179"], "the products' complex": ["Ge 1.620 1.712 -1.933", "Si 0.207 -0.226 -1.947", "Ge -1.433 -2.943 1.173", "F -1.156 0.799 -2.515", "F 1.559 -1.279 -1.378", "O -1.534 1.165 1.796", "O -2.418 2.313 -0.597", "O 2.143 -1.065 1.226", "O 1.197 1.425 1.900", "H 1.096 2.796 -0.954", "H 1.671 2.404 -3.320", "H 3.089 1.438 -1.525", "H 0.088 -1.062 -3.169", "H -0.569 -0.582 -0.734", "H -1.927 -4.103 2.057", "H -2.632 -2.296 0.460", "H -0.436 -3.479 0.133", "H -0.738 -1.893 2.059", "H -2.102 1.907 0.242", "H -0.547 1.250 1.836", "H -1.982 1.789 -1.300", "H -1.690 0.210 1.731", "H 1.533 -1.673 1.673", "H 1.947 -1.183 0.267", "H 1.570 0.546 1.634", "H 1.445 2.029 1.183"], "saddle 4": ["Ge 0.003 -2.833 -0.165", "Si 1.107 -1.130 -1.430", "Ge 2.270 -0.333 2.080", "F 0.397 -1.111 -2.918", "F 0.432 3.156 -0.044", "O -2.123 0.164 1.254", "O -0.033 1.743 1.897", "O -0.707 2.350 -2.182", "O -2.285 0.267 -1.454", "H -0.399 -2.331 1.234", "H 0.926 -4.055 0.009", "H -1.272 -3.288 -0.908", "H 2.530 -1.428 -1.712", "H 0.941 0.239 -0.906", "H 3.775 0.105 2.254", "H 2.203 -1.503 3.135", "H 2.423 -1.210 0.766", "H -2.200 0.177 0.263", "H -0.821 1.177 1.659", "H -1.839 -0.739 1.468", "H 0.168 2.345 1.064", "H 0.906 0.933 1.998", "H -1.217 3.100 -2.524", "H -0.258 2.692 -1.347", "H -1.740 1.046 -1.746", "H -3.188 0.468 -1.742"]}, "run_times": ["search by a learned potential (OrbMol-v2) plus a model of solvation (26 atoms): 518 s on 32 vCPUs (AMD EPYC).", "convergence of saddles, with the descents to their ends, by B3LYP-D4 in C-PCM water, in PySCF, 17 runs (26 atoms): 120 to 3,602 s each on 8 vCPUs (AMD EPYC, Intel Xeon).", "relaxation of the lowest candidates by B3LYP-D4 in C-PCM water, in PySCF, 5 runs (26 atoms): 297 to 568 s each on 8 vCPUs (AMD EPYC).", "vibrations by B3LYP-D4 in C-PCM water, in PySCF, 10 runs (26 atoms): 685 to 1,299 s each on 16 vCPUs (AMD EPYC, Intel Xeon).", "def2-TZVPD single points in PySCF, in four functionals in SMD water, and in ωB97M-V also in C-PCM and a vacuum, 16 runs (2 to 26 atoms): 11 to 3,650 s each on 4 vCPUs (AMD EPYC, Intel Xeon).", "search by a learned potential (OrbMol-v2) plus a model of solvation, 2 runs (11 to 15 atoms): 15 to 422 s each on 16 vCPUs (AMD EPYC, Intel Xeon).", "relaxation of the lowest candidates by B3LYP-D4 in C-PCM water, in PySCF, 5 runs (2 to 15 atoms): 12 to 178 s each on 4 vCPUs (AMD EPYC, Intel Xeon).", "vibrations by B3LYP-D4 in C-PCM water, in PySCF, 5 runs (2 to 15 atoms): 7 to 337 s each on 4 vCPUs (AMD EPYC).", "search by a learned potential (OrbMol-v2) plus a model of solvation, 3 runs (2 to 8 atoms): 11 to 27 s each on 4 vCPUs (AMD EPYC)."]}